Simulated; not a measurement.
{"formula": "Ca2FeNb2O8", "space_group": "C2/c", "property": "relaxed structure and formation energy", "method": {"name": "r²SCAN+U (U = 2.5 eV on Fe)", "program": "dft", "known_error": "On oxides and halides with a U in our tests, it missed measured formation enthalpies by 0.03 eV per atom and volumes by 1% on average. Its competing phases and elements may have used any of our builds. Put on one zero, their energies agreed within 0.13 meV per atom in nine of ten, but about one magnetic run in fifty ended in another state."}, "notes": ["A learned potential took the relaxation's first steps, and DFT finished it. No distortion of lower symmetry was looked for, except any that an order of spins or orbitals brings, so the crystal may be unstable against one.", "The hull is built from a list of measured and predicted phases of these elements, in the same method. Most of those were relaxed by a learned potential and then loosely by DFT, which in a few left the potential's cell as it was.", "The energies of the metals with a U, and of O₂, F₂ and Cl₂, each have a shift that is fitted to measured formation enthalpies.", "A label such as O1 counts that element's sites, in the structure's order.", "The formation energy is relative to fcc Ca, Fe's fitted energy, bcc Nb and O₂'s fitted energy.", "In our tests on oxides, the gap in r²SCAN with a U missed measured ones by 0.5 eV on average, and was about as often too wide as too narrow.", "r²SCAN+U can choose the wrong magnetic order, or give one to a crystal that really has none."], "caution": "Some of these results are doubtful; see the notes after them.", "values": {"formation_energy_eV_per_atom": -2.921, "energy_above_hull_meV_per_atom": 89, "band_gap_eV": 2.3, "gap_is_direct": false, "least_direct_gap_eV": 2.37, "density_g_per_cm3": 4.63, "volume_Å3_per_atom": 12.41, "magnetic_order": "ferromagnetic", "kind_of_order_is_decided_in_this_method": false, "net_moment_μB_per_formula_unit": 4.0, "dimensions_of_bonding": 3, "is_polar": false, "nearest_neighbours_Å": {"Nb–O": 1.86, "Fe–O": 2.04, "Ca–O": 2.22}, "neighbours": {"Ca": "8 O at 2.22 to 2.97 Å [1 more O at 3.28 Å]", "Fe": "6 O (2 at 2.04, 2 at 2.21 and 2 at 2.36 Å) [FeO₆ octahedron, uneven bonds, angles 76 to 98°]", "Nb": "6 O at 1.86 to 2.31 Å [NbO₆ octahedron, uneven bonds, angles 69 to 107°]", "O1": "1 Nb at 1.86 Å and 2 Fe at 2.04 and 2.36 Å", "O2": "2 Nb at 1.99 and 2.09 Å, 1 Fe at 2.21 Å and 1 Ca at 2.97 Å", "O3": "2 Nb at 2.02 and 2.31 Å and 4 Ca (1 at 2.23 and 3 at 2.53 to 2.90 Å)", "O4": "1 Nb at 1.90 Å and 3 Ca (1 at 2.22, 1 at 2.23 and 1 at 2.35 Å)"}, "shortest_distances_of_other_pairs_Å": {"Ca–Ca": 3.23, "Fe–Fe": 3.26, "Nb–Nb": 3.32, "Ca–Nb": 3.34, "Fe–Nb": 3.62, "Ca–Fe": 3.93}, "lowest_mixture_of_other_formulas": [{"formula": "Ca2Nb2O7", "space_group": "P2_1", "share_of_atoms": 0.846, "formation_energy_eV_per_atom": -3.294, "structure_is_from": "the Materials Project"}, {"formula": "Fe3O4", "space_group": "Imma", "share_of_atoms": 0.135, "formation_energy_eV_per_atom": -1.65, "structure_is_from": "the Materials Project"}, {"formula": "Fe", "share_of_atoms": 0.019}], "energy_above_that_mixture_meV_per_atom": 89}, "structure": {"cell": {"a": 18.822, "b": 6.332, "c": 5.418, "beta": 91.99}, "sites": [["Ca", "8f", 0.2084, 0.1817, 0.2434], ["Fe", "4e", 0, 0.1428, 0.25], ["Nb", "8f", 0.1121, 0.3489, 0.751], ["O", "8f", 0.057, 0.1509, 0.5763], ["O", "8f", 0.0712, 0.377, 0.083], ["O", "8f", 0.1839, 0.4419, 0.504], ["O", "8f", 0.184, 0.1501, 0.8394]], "relaxed_in": "r²SCAN+U (U = 2.5 eV on Fe)", "before_relaxation": {"source": "a calculated one from the Materials Project", "space_group": "C2/c", "cell": {"a": 19.116, "b": 6.343, "c": 5.534, "beta": 91.31}, "sites": [["Ca", "8f", 0.208, 0.1827, 0.2462], ["Fe", "4e", 0, 0.1416, 0.25], ["Nb", "8f", 0.1129, 0.3486, 0.7526], ["O", "8f", 0.0584, 0.1478, 0.5877], ["O", "8f", 0.0717, 0.3776, 0.0884], ["O", "8f", 0.1839, 0.4402, 0.5025], ["O", "8f", 0.1857, 0.1471, 0.843]]}}, "notes_on_the_results": {"notes": ["Another state ties with parallel spins, which are shown by convention.", "Through its 8 O, Ca shares faces with 3 Ca and 3 Nb, edges with 3 Ca, and corners with 2 Ca, 1 Fe and 4 Nb. Through its 6 O, Fe shares edges with 2 Fe, and corners with 2 Ca and 8 Nb. Through its 6 O, Nb shares faces with 3 Ca, edges with 2 Nb, and corners with 4 Ca and 4 Fe.", "No other structure of this formula was found to lie lower.", "The lowest calculated mixture of competing phases rests on the fitted energy of Fe, with which that metal's compounds are usually off by 0.1 eV for each of its atoms, and seldom by over 0.3. Alloys and other metal-rich compounds of Fe are left out in r²SCAN+U, and one of them might lower the mixture.", "The magnetic order is undecided, since the lowest states are too close to rank with confidence.", "The gap depends on the order: in r²SCAN+U and on the same k-points, another state, with opposed spins and no net moment, has a gap that is 0.08 eV wider.", "Occupations of the d shells' natural orbitals, out of 1 for each spin, with U = 2.5 eV on Fe: Fe, majority 1.00 × 3, 0.99, 0.98 and minority 0.98, 0.12, 0.06, 0.03 × 2.", "The electrons with a U may settle in several states, and this is the lowest that a search found in this cell.", "The band gap is indirect, from Γ to a point near k = (0.14, 0, −0.36). Both edges of the gap belong to the minority spin. The least direct gap within one spin lies at a point near k = (0.14, 0, −0.3). Here k is in the reciprocal axes of the conventional cell."]}, "run_times": {"relaxation_and_ground_state": ["The learned potential PET-OMat, first guess at the structure, which DFT may not use (26 atoms): 16 s on 4 vCPUs (Intel Xeon).", "r²SCAN+U single point, 2 runs (26 atoms, 36 k-points, spin-polarised): 27 to 36 s each on 16 vCPUs (AMD EPYC).", "r²SCAN+U search for the lowest filling of the orbitals, 2 runs (26 atoms, 9 k-points, spin-polarised, light settings): 27 s to 3.1 min each on 4 vCPUs (AMD EPYC).", "r²SCAN+U single point, 14 runs (spin-polarised): from 8 s (26 atoms, 36 k-points, light settings) to 62 s (52 atoms, 60 k-points) on 16 vCPUs (AMD EPYC), summing to 5.8 min.", "r²SCAN+U single point, 3 runs (26 atoms, light settings): from 16 s (36 k-points) to 24 s (18 k-points, spin-polarised) on 4 vCPUs (AMD EPYC), summing to 60 s.", "r²SCAN+U relaxation (26 atoms, 36 k-points, spin-polarised, 9 steps): 20 s on 16 vCPUs (AMD EPYC).", "r²SCAN+U single point with band energies, 3 runs (26 atoms, 120 k-points, spin-polarised): from 29 s (bands at 33 k-points) to 43 s (bands at 77 k-points) on 16 vCPUs (AMD EPYC), summing to 1.8 min.", "Together these used 2.7 vCPU-hours."]}}